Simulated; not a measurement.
{"formula": "CsPtUSe3", "space_group": "Cmcm", "property": "band gap", "method": {"name": "HSE06, without phonons or spin–orbit coupling", "program": "dft", "known_error": "In our tests HSE06 left no gap in two magnets that are measured to have one of about 1 eV or more."}, "notes": ["The calculation keeps the crystal's symmetry, so it could miss a gap that needs orbitals or charges to order, or atoms to pair.", "Spin–orbit coupling, which is left out, can open a gap in a partly filled 4d or 5d shell.", "The remaining notes are on the crystal's structure and ground state.", "A partly filled 5f shell has several states in r²SCAN, and a calculation can end in one that is up to 0.1 eV per atom above the lowest, with another gap and another ranking of the magnetic orders.", "The ground state's moments on uranium are the spins alone, without the orbital moments that spin–orbit coupling brings. The real moments on uranium, and their order, may be quite different, or they may vanish.", "r²SCAN puts the filled 5f levels of uranium too high and the empty ones too low, which can close a gap.", "r²SCAN+rVV10 can give a metal moments that are too large, or that the real one lacks, and can choose the wrong order."], "caution": "The crystal's structure or ground state is in some doubt; see the notes after the results.", "structure": {"cell": {"a": 3.985, "b": 16.103, "c": 10.542}, "sites": [["Cs", "4c", 0, 0.2542, 0.25], ["Pt", "4c", 0, 0.5322, 0.25], ["U", "4a", 0, 0, 0], ["Se", "4c", 0, 0.9391, 0.25], ["Se", "8f", 0, 0.378, 0.5511]], "relaxed_in": "r²SCAN+rVV10", "starting_structure": "a calculated one from the Alexandria database"}, "values": {"band_gap_eV": 0.0}, "ground_state": {"method": "r²SCAN+rVV10", "program": "dft", "energy_above_hull_meV_per_atom": 28, "band_gap_eV": 0.0, "band_gap_with_spin_orbit_eV": 0.0, "magnetic_order": "antiferromagnetic", "kind_of_order_is_decided_in_this_method": false}, "notes_on_the_results": {"notes": ["The remaining notes are on the crystal's structure and ground state.", "The magnetic order is undecided, since the lowest states are too close to rank with confidence."]}, "run_times": {"this_property": ["HSE06 single point with band energies, 2 runs (24 atoms, 12 k-points, bands at 7 k-points, spin-polarised): 12 to 40 min each on 32 vCPUs.", "PBEsol+U single point (24 atoms, 6 k-points, spin-polarised): 3.2 min on 16 vCPUs (Intel Xeon).", "PBEsol+U single point, 2 runs (24 atoms, 6 k-points, spin-polarised): 46 s to 2.2 min each on 4 vCPUs (Intel Xeon).", "PBEsol+U search for the lowest filling of the orbitals (24 atoms, 6 k-points, spin-polarised, light settings): 14 min on 4 vCPUs (Intel Xeon).", "Together these used 30 vCPU-hours."]}}